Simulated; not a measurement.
{"series": "the step X–H + H₂O → X–OH + H₂ (X is the site's own atom), at the dangling bonds in a stack of Al₂O₃ on Si(001)", "what_changes": "the site", "about": "These values are gathered from the members' own records, and the series may have further members that aren't given here. A pair of members is compared in the methods that have both. The methods disagree on it if two put it in opposite orders, each by more than any stated margin, and it's otherwise too close to tell if one is within that margin. Signs are counted likewise. A percentage is null where the mean size is within the margin. Agreement between methods doesn't show that they're right.", "quantities": [{"quantity": "the barrier from the start, in eV", "methods_and_checks": ["Plane-wave PAW DFT, with waves that fade out about a cutoff of 510 eV and end at 561, the one k-point (¼, ¼, ¼) and 0.01 eV of Gaussian smearing. A learned potential proposed each route, and r²SCAN and HSE06 each relaxed its ends and its elastic band, unless a member's note says otherwise. The other hybrids are single points on HSE06's path, and the other functionals on r²SCAN's. Each member has its own lowest route, so the partner atoms can differ, as well as what the series changes. A route has a start and an end. Each is this route's own local minimum, with the reactants or the products side by side, and their lowest form can lie well under it. Against 10 measured activation energies of H₂'s reaction with dangling bonds and of the H's loss, with zero-point terms, HSE06 was 0.35 eV off on average (16% of their size). That missed our marks, but beat predicting no change between like cases. The others' mean misses were: HISS 0.36 eV (17%), r²SCAN 0.39 eV (18%). At the Si and Ge of a channel, its barriers counted from H₂ in the gas were on average 0.33 eV too low (21%), and its energies to free an H atom 0.48 eV too high (18%). Some of the measured barriers count from H₂ dissolved in the oxide, which could move that first error by 0.1 eV (6%) either way. Those are all in Si, SiGe, SiC or SiO₂, and no other material's, passivant's or step's energy was checked. On Al₂O₃ on Si(001): The disorder of so small a cell leaves a built-in field of about 0.7 V/nm in the film, in HSE06, which shifts its levels with depth."], "members": [{"member": "a dangling bond on Si, backed by three Si, at H108, 0.9 Å into the Si from interface 1, the upper (001) face of Si under Al₂O₃", "note": "The two functionals' paths differ, so only the values on HSE06's, whose climbed top is the lower, are given here. In HSE06 the program warned that an end may lie above its minimum, which would make the barrier from it too low. In HSE06 the path passes a well of at least 0.43 eV, so it is more than one step, and only one of its tops was climbed. In HSE06 the path dips at least 0.43 eV under its end on that side of the top, so the barrier from that dip is higher. HSE06's band came to another top than r²SCAN's, with an atom over 0.7 Å away. So their barriers differ by the route as well as by the functional, and the top's vibrations aren't those of HSE06's."}, {"member": "a dangling bond on Si, backed by three Si, at H126, 0.5 Å into the Si from interface 2, the lower (001) face of Si under Al₂O₃", "note": "In r²SCAN another route's start, with the reactants placed otherwise, lies 0.15 eV under this one's, so the barrier from there is that much higher. The two paths differ in whether O195–Al226 and Al136–O195 change, so some of the functionals' spread may come from that.", "HSE06": 1.86, "HISS": 2.07, "r²SCAN": 1.75, "r²SCAN+rVV10": 1.73, "RPBE": 1.49}, {"member": "a dangling bond on Si, backed by two Si and one O, at H114, 0.6 Å into the Si from interface 1, the upper (001) face of Si under Al₂O₃", "note": "The two paths differ in whether Al132–O186 changes, so some of the functionals' spread may come from that.", "HSE06": 1.28, "HISS": 1.42, "r²SCAN": 1.31, "r²SCAN+rVV10": 1.32, "RPBE": 1.22}, {"member": "a dangling bond on Si, backed by two Si and one O, at H120, 0.6 Å into the Si from interface 2, the lower (001) face of Si under Al₂O₃", "note": "The two paths differ in whether Al151–O203 changes, so some of the functionals' spread may come from that.", "HSE06": 1.46, "HISS": 1.57, "r²SCAN": 1.33, "r²SCAN+rVV10": 1.32, "RPBE": 1.16}]}, {"quantity": "the reverse barrier, in eV", "methods_and_checks": ["Plane-wave PAW DFT, with waves that fade out about a cutoff of 510 eV and end at 561, the one k-point (¼, ¼, ¼) and 0.01 eV of Gaussian smearing. A learned potential proposed each route, and r²SCAN and HSE06 each relaxed its ends and its elastic band, unless a member's note says otherwise. The other hybrids are single points on HSE06's path, and the other functionals on r²SCAN's. Each member has its own lowest route, so the partner atoms can differ, as well as what the series changes. A route has a start and an end. Each is this route's own local minimum, with the reactants or the products side by side, and their lowest form can lie well under it. Against 10 measured activation energies of H₂'s reaction with dangling bonds and of the H's loss, with zero-point terms, HSE06 was 0.35 eV off on average (16% of their size). That missed our marks, but beat predicting no change between like cases. The others' mean misses were: HISS 0.36 eV (17%), r²SCAN 0.39 eV (18%). At the Si and Ge of a channel, its barriers counted from H₂ in the gas were on average 0.33 eV too low (21%), and its energies to free an H atom 0.48 eV too high (18%). Some of the measured barriers count from H₂ dissolved in the oxide, which could move that first error by 0.1 eV (6%) either way. Those are all in Si, SiGe, SiC or SiO₂, and no other material's, passivant's or step's energy was checked. On Al₂O₃ on Si(001): The disorder of so small a cell leaves a built-in field of about 0.7 V/nm in the film, in HSE06, which shifts its levels with depth."], "members": [{"member": "a dangling bond on Si, backed by three Si, at H108, 0.9 Å into the Si from interface 1, the upper (001) face of Si under Al₂O₃", "note": "The two functionals' paths differ, so only the values on HSE06's, whose climbed top is the lower, are given here. In HSE06 the program warned that an end may lie above its minimum, which would make the barrier from it too low. In HSE06 the path passes a well of at least 0.43 eV, so it is more than one step, and only one of its tops was climbed. In HSE06 the path dips at least 0.43 eV under its end on that side of the top, so the barrier from that dip is higher. HSE06's band came to another top than r²SCAN's, with an atom over 0.7 Å away. So their barriers differ by the route as well as by the functional, and the top's vibrations aren't those of HSE06's.", "HSE06": 0.91, "HISS": 1.08}, {"member": "a dangling bond on Si, backed by three Si, at H126, 0.5 Å into the Si from interface 2, the lower (001) face of Si under Al₂O₃", "note": "In r²SCAN another route's start, with the reactants placed otherwise, lies 0.15 eV under this one's, so the barrier from there is that much higher. The two paths differ in whether O195–Al226 and Al136–O195 change, so some of the functionals' spread may come from that.", "HSE06": 2.14, "HISS": 2.33, "r²SCAN": 2.15, "r²SCAN+rVV10": 2.14, "RPBE": 2.0}, {"member": "a dangling bond on Si, backed by two Si and one O, at H114, 0.6 Å into the Si from interface 1, the upper (001) face of Si under Al₂O₃", "note": "The two paths differ in whether Al132–O186 changes, so some of the functionals' spread may come from that.", "HSE06": 1.21, "HISS": 1.34, "r²SCAN": 1.3, "r²SCAN+rVV10": 1.28, "RPBE": 1.2}, {"member": "a dangling bond on Si, backed by two Si and one O, at H120, 0.6 Å into the Si from interface 2, the lower (001) face of Si under Al₂O₃", "note": "The two paths differ in whether Al151–O203 changes, so some of the functionals' spread may come from that.", "HSE06": 1.69, "HISS": 1.81, "r²SCAN": 1.45, "r²SCAN+rVV10": 1.46, "RPBE": 1.38}], "agreement": {"margin": 0.05, "all methods": {"on_each_member's_sign": {"agree": 4, "disagree": 0}, "on_each_pair's_order": {"agree": 6, "disagree": 0}}, "HISS against HSE06": {"on_each_member's_sign": {"agree": 4, "disagree": 0}, "on_each_pair's_order": {"agree": 6, "disagree": 0}, "mean_difference": 0.153, "mean_absolute_difference_as_percent_of_the_mean_size": 10.3, "mean_absolute_difference_in_changes_between_members_as_percent_of_their_mean_size": 6.0}, "r²SCAN against HSE06": {"on_each_member's_sign": {"agree": 3, "disagree": 0}, "on_each_pair's_order": {"agree": 3, "disagree": 0}, "mean_difference": -0.0467, "mean_absolute_difference_as_percent_of_the_mean_size": 6.7, "mean_absolute_difference_in_changes_between_members_as_percent_of_their_mean_size": 35.5}, "r²SCAN+rVV10 against HSE06": {"on_each_member's_sign": {"agree": 3, "disagree": 0}, "on_each_pair's_order": {"agree": 3, "disagree": 0}, "mean_difference": -0.0533, "mean_absolute_difference_as_percent_of_the_mean_size": 6.0, "mean_absolute_difference_in_changes_between_members_as_percent_of_their_mean_size": 32.3}, "RPBE against HSE06": {"on_each_member's_sign": {"agree": 3, "disagree": 0}, "on_each_pair's_order": {"agree": 3, "disagree": 0}, "mean_difference": -0.153, "mean_absolute_difference_as_percent_of_the_mean_size": 9.1, "mean_absolute_difference_in_changes_between_members_as_percent_of_their_mean_size": 32.3}}}, {"quantity": "the reaction energy, in eV", "methods_and_checks": ["Plane-wave PAW DFT, with waves that fade out about a cutoff of 510 eV and end at 561, the one k-point (¼, ¼, ¼) and 0.01 eV of Gaussian smearing. A learned potential proposed each route, and r²SCAN and HSE06 each relaxed its ends and its elastic band, unless a member's note says otherwise. The other hybrids are single points on HSE06's path, and the other functionals on r²SCAN's. Each member has its own lowest route, so the partner atoms can differ, as well as what the series changes. A route has a start and an end. Each is this route's own local minimum, with the reactants or the products side by side, and their lowest form can lie well under it. Against 10 measured activation energies of H₂'s reaction with dangling bonds and of the H's loss, with zero-point terms, HSE06 was 0.35 eV off on average (16% of their size). That missed our marks, but beat predicting no change between like cases. The others' mean misses were: HISS 0.36 eV (17%), r²SCAN 0.39 eV (18%). At the Si and Ge of a channel, its barriers counted from H₂ in the gas were on average 0.33 eV too low (21%), and its energies to free an H atom 0.48 eV too high (18%). Some of the measured barriers count from H₂ dissolved in the oxide, which could move that first error by 0.1 eV (6%) either way. Those are all in Si, SiGe, SiC or SiO₂, and no other material's, passivant's or step's energy was checked. On Al₂O₃ on Si(001): The disorder of so small a cell leaves a built-in field of about 0.7 V/nm in the film, in HSE06, which shifts its levels with depth."], "members": [{"member": "a dangling bond on Si, backed by three Si, at H108, 0.9 Å into the Si from interface 1, the upper (001) face of Si under Al₂O₃", "note": "In HSE06 the program warned that an end may lie above its minimum, which would make the barrier from it too low. In HSE06 the path passes a well of at least 0.43 eV, so it is more than one step, and only one of its tops was climbed. In HSE06 the path dips at least 0.43 eV under its end on that side of the top, so the barrier from that dip is higher. HSE06's band came to another top than r²SCAN's, with an atom over 0.7 Å away. So their barriers differ by the route as well as by the functional, and the top's vibrations aren't those of HSE06's.", "HSE06": -0.28, "HISS": -0.32, "r²SCAN": -0.31, "r²SCAN+rVV10": -0.29, "RPBE": -0.21}, {"member": "a dangling bond on Si, backed by three Si, at H126, 0.5 Å into the Si from interface 2, the lower (001) face of Si under Al₂O₃", "note": "In r²SCAN another route's start, with the reactants placed otherwise, lies 0.15 eV under this one's, so the barrier from there is that much higher. The two paths differ in whether O195–Al226 and Al136–O195 change, so some of the functionals' spread may come from that.", "HSE06": -0.28, "HISS": -0.26, "r²SCAN": -0.4, "r²SCAN+rVV10": -0.41, "RPBE": -0.51}, {"member": "a dangling bond on Si, backed by two Si and one O, at H114, 0.6 Å into the Si from interface 1, the upper (001) face of Si under Al₂O₃", "note": "The two paths differ in whether Al132–O186 changes, so some of the functionals' spread may come from that.", "HSE06": 0.07, "HISS": 0.08, "r²SCAN": 0.02, "r²SCAN+rVV10": 0.04, "RPBE": 0.02}, {"member": "a dangling bond on Si, backed by two Si and one O, at H120, 0.6 Å into the Si from interface 2, the lower (001) face of Si under Al₂O₃", "note": "The two paths differ in whether Al151–O203 changes, so some of the functionals' spread may come from that.", "HSE06": -0.23, "HISS": -0.24, "r²SCAN": -0.11, "r²SCAN+rVV10": -0.14, "RPBE": -0.22}], "agreement": {"margin": 0.05, "all methods": {"on_each_member's_sign": {"agree": 3, "disagree": 0, "too_close_to_tell": 1}, "on_each_pair's_order": {"agree": 3, "disagree": 1, "too_close_to_tell": 2}}, "HISS against HSE06": {"on_each_member's_sign": {"agree": 4, "disagree": 0}, "on_each_pair's_order": {"agree": 3, "disagree": 0, "too_close_to_tell": 3}, "mean_difference": -0.005, "mean_absolute_difference_as_percent_of_the_mean_size": 9.3, "mean_absolute_difference_in_changes_between_members_as_percent_of_their_mean_size": 18.2}, "r²SCAN against HSE06": {"on_each_member's_sign": {"agree": 3, "disagree": 0, "too_close_to_tell": 1}, "on_each_pair's_order": {"agree": 3, "disagree": 0, "too_close_to_tell": 3}, "mean_difference": -0.02, "mean_absolute_difference_as_percent_of_the_mean_size": 37.2, "mean_absolute_difference_in_changes_between_members_as_percent_of_their_mean_size": 67.3}, "r²SCAN+rVV10 against HSE06": {"on_each_member's_sign": {"agree": 3, "disagree": 0, "too_close_to_tell": 1}, "on_each_pair's_order": {"agree": 3, "disagree": 0, "too_close_to_tell": 3}, "mean_difference": -0.02, "mean_absolute_difference_as_percent_of_the_mean_size": 30.2, "mean_absolute_difference_in_changes_between_members_as_percent_of_their_mean_size": 61.8}, "RPBE against HSE06": {"on_each_member's_sign": {"agree": 3, "disagree": 0, "too_close_to_tell": 1}, "on_each_pair's_order": {"agree": 3, "disagree": 0, "too_close_to_tell": 3}, "mean_difference": -0.05, "mean_absolute_difference_as_percent_of_the_mean_size": 41.9, "mean_absolute_difference_in_changes_between_members_as_percent_of_their_mean_size": 87.3}}}, {"quantity": "the top's height over the separated reactants, with the site neutral, any molecule in the gas and any carrier at the band edge of Si, in eV", "methods_and_checks": ["Plane-wave PAW DFT, with waves that fade out about a cutoff of 510 eV and end at 561, the one k-point (¼, ¼, ¼) and 0.01 eV of Gaussian smearing. A learned potential proposed each route, and r²SCAN and HSE06 each relaxed its ends and its elastic band, unless a member's note says otherwise. The other hybrids are single points on HSE06's path, and the other functionals on r²SCAN's. Each member has its own lowest route, so the partner atoms can differ, as well as what the series changes. A route has a start and an end. Each is this route's own local minimum, with the reactants or the products side by side, and their lowest form can lie well under it. Against 10 measured activation energies of H₂'s reaction with dangling bonds and of the H's loss, with zero-point terms, HSE06 was 0.35 eV off on average (16% of their size). That missed our marks, but beat predicting no change between like cases. The others' mean misses were: HISS 0.36 eV (17%), r²SCAN 0.39 eV (18%). At the Si and Ge of a channel, its barriers counted from H₂ in the gas were on average 0.33 eV too low (21%), and its energies to free an H atom 0.48 eV too high (18%). Some of the measured barriers count from H₂ dissolved in the oxide, which could move that first error by 0.1 eV (6%) either way. Those are all in Si, SiGe, SiC or SiO₂, and no other material's, passivant's or step's energy was checked. On Al₂O₃ on Si(001): The disorder of so small a cell leaves a built-in field of about 0.7 V/nm in the film, in HSE06, which shifts its levels with depth."], "members": [{"member": "a dangling bond on Si, backed by three Si, at H108, 0.9 Å into the Si from interface 1, the upper (001) face of Si under Al₂O₃", "note": "The two functionals' paths differ, so only the values on HSE06's, whose climbed top is the lower, are given here. In HSE06 the program warned that an end may lie above its minimum, which would make the barrier from it too low. In HSE06 the path passes a well of at least 0.43 eV, so it is more than one step, and only one of its tops was climbed. In HSE06 the path dips at least 0.43 eV under its end on that side of the top, so the barrier from that dip is higher. HSE06's band came to another top than r²SCAN's, with an atom over 0.7 Å away. So their barriers differ by the route as well as by the functional, and the top's vibrations aren't those of HSE06's.", "HISS": 1.0}, {"member": "a dangling bond on Si, backed by three Si, at H126, 0.5 Å into the Si from interface 2, the lower (001) face of Si under Al₂O₃", "note": "In r²SCAN another route's start, with the reactants placed otherwise, lies 0.15 eV under this one's, so the barrier from there is that much higher. The two paths differ in whether O195–Al226 and Al136–O195 change, so some of the functionals' spread may come from that.", "HSE06": 1.7, "HISS": 1.83, "r²SCAN": 1.38, "r²SCAN+rVV10": 1.16, "RPBE": 1.9}, {"member": "a dangling bond on Si, backed by two Si and one O, at H114, 0.6 Å into the Si from interface 1, the upper (001) face of Si under Al₂O₃", "note": "The two paths differ in whether Al132–O186 changes, so some of the functionals' spread may come from that.", "HSE06": 1.25, "HISS": 1.29, "r²SCAN": 1.04, "r²SCAN+rVV10": 0.82, "RPBE": 1.73}, {"member": "a dangling bond on Si, backed by two Si and one O, at H120, 0.6 Å into the Si from interface 2, the lower (001) face of Si under Al₂O₃", "note": "The two paths differ in whether Al151–O203 changes, so some of the functionals' spread may come from that.", "HSE06": 0.82, "HISS": 0.84, "r²SCAN": 0.5, "r²SCAN+rVV10": 0.28, "RPBE": 1.2}]}]}